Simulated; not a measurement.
{"formula": "BaSiB2Se6", "space_group": "P1", "property": "band gap under pressure", "method": {"name": "r²SCAN, from cells of slightly less and more volume with the shape and atoms relaxed, at 0 K", "program": "dft", "known_error": "In our tests of r²SCAN on nine mostly stiff crystals without moments, the gap's dE/d ln V was on average 1.0 eV from the measured one and its dE/dP 7 meV per GPa, though a soft crystal's error per GPa can be many times that."}, "notes": ["The remaining notes are on the crystal's structure and ground state.", "The gap in r²SCAN is typically 20 to 30% too narrow, by our tests."], "structure": {"cell": {"a": 6.141, "b": 6.246, "c": 6.328, "alpha": 102.12, "beta": 98.9, "gamma": 100.71}, "sites": [["Ba", "1a", 0, 0, 0], ["Si", "1a", 0.4552, 0.2033, 0.5976], ["B", "1a", 0.1884, 0.609, 0.4348], ["B", "1a", 0.6118, 0.468, 0.195], ["Se", "1a", 0.1268, 0.3177, 0.5481], ["Se", "1a", 0.3087, 0.5653, 0.1497], ["Se", "1a", 0.3971, 0.8675, 0.696], ["Se", "1a", 0.5681, 0.1563, 0.2666], ["Se", "1a", 0.7277, 0.4254, 0.895], ["Se", "1a", 0.8834, 0.7137, 0.3986]], "relaxed_in": "r²SCAN", "starting_structure": "a guess, made by putting other elements into another crystal's structure, and relaxing or resizing it with learned potentials"}, "values": {"gap_slope_with_pressure_meV_per_GPa": -66.1, "gap_slope_with_log_volume_eV": 2.71, "least_direct_gap_slope_with_log_volume_eV": 2.67, "hydrostatic_bulk_modulus_GPa": 40.9}, "ground_state": {"method": "r²SCAN", "program": "dft", "energy_above_hull_meV_per_atom": 10, "band_gap_eV": 2.65, "magnetic_order": "none"}, "notes_on_the_results": {"notes": ["With 2% less and more volume (steps of 0.02 in ln V), and the shape and atoms relaxed, the pressure changes by +0.86 and −0.77 GPa, which is a bulk modulus of 40.9 GPa. Each 1% of volume changes a by 0.28%, b by 0.35% and c by 0.39%, and the angles too.", "The r²SCAN gap changes by −55 meV when squeezed and by +53 meV when stretched, so dE/d ln V is 2.71 eV and dE/dP is −66.1 meV per GPa.", "The least direct gap changes by −54 meV when squeezed and by +53 meV when stretched, so its dE/d ln V is 2.67 eV and its dE/dP is −65.2 meV per GPa."]}, "run_times": {"this_property": ["r²SCAN relaxation in a fixed cell, 11 runs (10 atoms, 180 k-points): from 15 s (1 step) to 36 s (5 steps) on 16 vCPUs (AMD EPYC), summing to 5.1 min.", "r²SCAN single point with band energies, 3 runs (10 atoms, 48 k-points, bands at 77 k-points): 12 to 13 s each on 16 vCPUs (AMD EPYC), summing to 38 s.", "Together these used 91 vCPU-minutes."]}}